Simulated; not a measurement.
{"formula": "VMo2NiP4", "space_group": "P-3m1", "property": "relaxed structure and formation energy", "method": {"name": "r²SCAN", "program": "dft", "known_error": "On magnetic metals in our tests, it missed measured formation enthalpies by 0.08 eV per atom and volumes by 2% on average. Its competing phases and elements may have used any of our builds. Put on one zero, their energies agreed within 0.13 meV per atom in nine of ten, but about one magnetic run in fifty ended in another state."}, "notes": ["A learned potential took the relaxation's first steps, and DFT finished it. No distortion of lower symmetry was looked for, except any that an order of spins or orbitals brings, so the crystal may be unstable against one.", "The hull is built from a list of measured and predicted phases of these elements, in the same method. Most of those were relaxed by a learned potential and then loosely by DFT, which in a few left the potential's cell as it was.", "In our tests the cohesive energies of 22 transition metals missed by 0.4 eV per atom on average, and a compound carries its elements' errors in proportion.", "The states at the Fermi level are averaged over about 0.1 eV.", "A label such as P1 counts that element's sites, in the structure's order.", "Our list of phases has no other structure of this formula, so none was compared.", "r²SCAN can give a metal moments that are too large, or that the real one lacks, and can choose the wrong order."], "structure": {"cell": {"a": 3.274, "c": 11.849}, "sites": [["V", "1a", 0, 0, 0], ["Mo", "2c", 0, 0, 0.2618], ["Ni", "1b", 0, 0, 0.5], ["P", "2d", "1/3", "2/3", 0.1275], ["P", "2d", "1/3", "2/3", 0.3919]], "relaxed_in": "r²SCAN", "before_relaxation": {"source": "a calculated one from the Open Quantum Materials Database", "space_group": "P-3m1", "cell": {"a": 3.266, "c": 11.899}, "sites": [["V", "1a", 0, 0, 0], ["Mo", "2c", 0, 0, 0.2607], ["Ni", "1b", 0, 0, 0.5], ["P", "2d", "1/3", "2/3", 0.1257], ["P", "2d", "1/3", "2/3", 0.3914]]}}, "values": {"formation_energy_eV_per_atom": -0.718, "energy_above_hull_meV_per_atom": 4, "cohesive_energy_eV_per_atom": 4.98, "band_gap_eV": 0.0, "states_at_fermi_level_per_eV_per_atom": 0.34, "unenhanced_sommerfeld_coefficient_mJ_per_K2_per_mol_of_atoms": 0.8, "density_g_per_cm3": 6.42, "volume_Å3_per_atom": 13.75, "magnetic_order": "antiferromagnetic", "kind_of_order_is_decided_in_this_method": true, "net_moment_μB_per_formula_unit": 0.0, "dimensions_of_bonding": 3, "is_polar": false, "nearest_neighbours_Å": {"Ni–P": 2.28, "V–P": 2.42, "Mo–P": 2.44}, "neighbours": {"V": "6 P at 2.42 Å, 2 Mo at 3.10 Å and 6 V at 3.27 Å [VP₆ octahedron, angles 85 to 95°]", "Mo": "6 P (3 at 2.44 and 3 at 2.47 Å), 1 Ni at 2.82 Å, 1 V at 3.10 Å and 6 Mo at 3.27 Å [MoP₆ trigonal prism]", "Ni": "6 P at 2.28 Å and 2 Mo at 2.82 Å [NiP₆ octahedron]", "P1": "3 V at 2.42 Å and 3 Mo at 2.47 Å", "P2": "3 Ni at 2.28 Å and 3 Mo at 2.44 Å"}, "shortest_distances_of_other_pairs_Å": {"Ni–Ni": 3.27}, "lowest_mixture_of_other_formulas": [{"formula": "MoNiP2", "space_group": "P6_3/mmc", "share_of_atoms": 0.5, "formation_energy_eV_per_atom": -0.628, "structure_is_from": "the Materials Project"}, {"formula": "VMoP2", "space_group": "P6_3/mmc", "share_of_atoms": 0.5, "formation_energy_eV_per_atom": -0.816, "structure_is_from": "our own calculations"}], "energy_above_that_mixture_meV_per_atom": 4}, "notes_on_the_results": {"notes": ["Through its 6 P, V shares faces with 2 Mo, edges with 6 V, and corners with 12 Mo. Through its 6 P, Mo shares faces with 1 V and 1 Ni, edges with 6 Mo, and corners with 6 V and 6 Ni. Through its 6 P, Ni shares faces with 2 Mo, edges with 6 Ni, and corners with 12 Mo.", "The formation energy is relative to bcc V, bcc Mo, ferromagnetic fcc Ni and black P (measured enthalpies usually start from red P or else from white P, which lies higher)."]}, "run_times": {"relaxation_and_ground_state": ["The learned potential PET-OMat, first guess at the structure, which DFT may not use (8 atoms): 10 s on 4 vCPUs (AMD EPYC).", "r²SCAN single point, 3 runs (8 atoms): from 5 s (98 k-points, spin-polarised) to 15 s (576 k-points, spin-polarised, light settings) on 4 vCPUs (AMD EPYC), summing to 25 s.", "r²SCAN single point, 8 runs (spin-polarised): from 9 s (16 atoms, 288 k-points, light settings) to 41 s (32 atoms, 144 k-points, light settings) on 16 vCPUs (AMD EPYC), summing to 2.7 min.", "r²SCAN relaxation, 2 runs (spin-polarised): 13 s (8 atoms, 450 k-points, 6 steps) and 40 s (16 atoms, 192 k-points, 5 steps) on 16 vCPUs (AMD EPYC).", "r²SCAN single point with band energies (16 atoms, 576 k-points, bands at 264 k-points, spin-polarised): 65 s on 16 vCPUs (AMD EPYC).", "Together these used 76 vCPU-minutes."]}}